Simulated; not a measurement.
{"formula": "VPdSi", "space_group": "Pnma", "property": "Bader charges", "method": {"name": "r²SCAN, with Bader's analysis of the density", "program": "our DFT code", "known_error": "In our tests on over 100 crystals, our DFT code's and VASP's mean charges of an element differed by 0.01 e in the median, and by about 0.3 e at most, in perchlorates, where our DFT code's match a calculation with all the electrons."}, "notes": ["A Bader charge is not an oxidation state: in a salt it's usually smaller, and in an alloy it also counts how the atoms share the space.", "Our own script averages the atoms' charges, and gives any maximum of the density on a bond between two like atoms of a non-metal or metalloid to those atoms.", "Electrons between the atoms, as in an electride, count as an atom's unless the density has a maximum there.", "The remaining notes are on the crystal's structure and ground state.", "r²SCAN can give a metal moments that are too large, or that the real one lacks, and can choose the wrong order.", "r²SCAN's large moments on V made several metals' volumes over 5% too large in our tests."], "structure": {"cell": {"a": 6.151, "b": 3.821, "c": 7.269}, "sites": [["V", "4c", 0.0294, 0.25, 0.1755], ["Pd", "4c", 0.1489, 0.25, 0.5629], ["Si", "4c", 0.2554, 0.25, 0.8752]], "relaxed_in": "r²SCAN", "starting_structure": "a calculated one from the Alexandria database"}, "values": {"mean_charges_e": {"V": 1.09, "Pd": -1.05, "Si": -0.04}, "mean_basin_volumes_Å3": {"V": 11.0, "Pd": 17.8, "Si": 13.9}}, "ground_state": {"method": "r²SCAN", "program": "our DFT code", "energy_above_hull_meV_per_atom": 56, "magnetic_order": "antiferromagnetic"}, "run_times": {"this_property": ["Our DFT code, r²SCAN single point with Bader charges (12 atoms, 540 k-points, spin-polarised): 78 s on 16 vCPUs (AMD EPYC)."]}}